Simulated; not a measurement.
{"formula": "Cs2NaAs7", "space_group": "P2_1/c", "property": "refractive index and optical absorption", "method": {"name": "r²SCAN+rVV10 by independent particles, moved to HSE06's gap, without excitons, local fields, phonons or spin–orbit coupling", "program": "dft", "known_error": "In our tests on 54 crystals with direct gaps over 1.2 eV, it missed the refractive index measured below the gap by 3% on average, while Abbe numbers were about a quarter too high, and absorption near the edge was often only half the measured."}, "notes": ["The onsets share the error of HSE06's gap. In our tests on 150 semiconductors to which it gave 1 to 4 eV, HSE06 missed the measured gap by 0.3 eV on average, and was up to about 1 eV too narrow in ionic ones.", "Coordinates of k are in the reciprocal axes of the conventional cell.", "The remaining notes are on the crystal's structure and ground state.", "The gap in r²SCAN+rVV10 is typically 20 to 30% too narrow, by our tests."], "values": {"refractive_index_at_long_wavelengths": 2.6, "electronic_permittivity": 6.78, "refractive_index_at_589_nm": 3.04, "refractive_index_at_589_nm_by_polarisation": {"at 17° from a": 3.0, "at 18° from c": 3.05, "along b": 3.06}, "birefringence_at_long_wavelengths": 0.047, "birefringence_at_589_nm": 0.054, "abbe_number": null, "onset_of_direct_absorption_at_1_per_μm_eV": 2.27, "onset_above_band_gap_eV": 0.15, "onset_of_direct_absorption_at_10_per_μm_eV": 2.55, "direct_absorption_at_589_nm_per_μm": 0, "efficiency_of_an_ideal_solar_cell_0.5_μm_thick_by_direct_absorption_percent": 15.9}, "structure": {"cell": {"a": 11.72, "b": 10.852, "c": 10.196, "beta": 89.92}, "sites": [["Cs", "4e", 0.0119, 0.2014, 0.0374], ["Cs", "4e", 0.2626, 0.495, 0.1489], ["Na", "4e", 0.4645, 0.697, 0.5573], ["As", "4e", 0.0934, -0.0013, 0.3226], ["As", "4e", 0.2109, 0.6551, 0.7159], ["As", "4e", 0.2191, 0.1677, 0.3119], ["As", "4e", 0.2565, 0.5478, 0.5124], ["As", "4e", 0.3289, 0.1359, 0.1006], ["As", "4e", 0.3887, 0.6376, 0.8338], ["As", "4e", 0.4165, 0.0765, 0.3136]], "relaxed_in": "r²SCAN+rVV10", "starting_structure": "a measured one from the Crystallography Open Database"}, "ground_state": {"method": "r²SCAN+rVV10", "program": "dft", "energy_above_hull_meV_per_atom": 0, "magnetic_order": "none"}, "notes_on_the_results": {"notes": ["Every transition is moved up by 0.38 eV, which makes the least direct gap 2.16 eV, as in HSE06. The band gap in HSE06 is 2.13 eV, and without phonons nothing is absorbed between the two.", "The transition across r²SCAN+rVV10's least direct gap, at a point near k = (0.13, 0, 0.05), is weak: its Kane energy 2|p|²/m is 0.02 eV, as a mean over polarisations. The first transition at that point whose mean Kane energy is 1 eV or more lies 0.41 eV higher.", "Some polarisation reaches 1 per μm at 2.24 eV, and at 2.40 eV all of them do, a spread of 0.17 eV. The first polarisation lies at 24° from a and the last at 17° from c, 83° apart.", "Up to 9 eV, the mean ε₂, smoothed by 0.1 eV, has peaks of 7.6 at 3.0 eV, 8.0 at 4.9 eV and 9.7 at 6.3 eV.", "The mean index rises by 0.8001 from 656 to 486 nm, for an Abbe number of 2.6, which doesn't count, since the crystal absorbs at or near those wavelengths.", "Sunlight (AM1.5G) offers 12.0 mA/cm² above the band gap of 2.13 eV, of which a film 500 nm thick on a mirror, with no reflection at its front, absorbs 9.5. With only the radiative loss of a perfect absorber with that gap, a film's efficiency would be 15.9%."]}, "run_times": {"this_property": ["HSE06 single point with band energies (40 atoms, 4 k-points, bands at 6 k-points): 54 s on 32 vCPUs (Intel Xeon).", "r²SCAN+rVV10 single point with independent-particle optics (40 atoms, 3×3×3 k-mesh, 487 bands, k·p interpolation between the k-points): 2.3 min on 16 vCPUs (Intel Xeon).", "r²SCAN+rVV10 single point with independent-particle optics (40 atoms, 3×3×3 k-mesh, 1 k-point for the optics, 77 empty bands): 43 s on 16 vCPUs (AMD EPYC).", "Together these used 77 vCPU-minutes."]}}